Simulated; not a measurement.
{"formula": "MgMnVS4", "space_group": "Imm2", "property": "plasma frequency and Fermi velocity", "method": {"name": "r²SCAN", "program": "The DFT code and BoltzTraP2 26.3.1", "known_error": "In our tests on 28 metals, its plasma frequencies missed the measured ones by 13% in the median and were mostly too high, most of all in the magnets Fe and FeSn, at 1.7 and 2.6 times the measured."}, "notes": ["BoltzTraP2 interpolated the bands from 343 irreducible k-points. The sums over the Fermi surface are at 300 K, without spin–orbit coupling. The plasma frequency is Drude's, unscreened. All electrons are taken to have one mean free path λ, which isn't calculated. Correlations that make electrons heavier are left out.", "These are the figures of the magnetic order that is given, and can change much with that order.", "The remaining notes are on the crystal's structure and ground state.", "Without a U, r²SCAN can turn an insulating sulfide or selenide with moments into a metal, as r²SCAN did GaV₄S₈ in our tests, though most such metals had no gap in HSE06 either.", "r²SCAN can give a metal moments that are too large, or that the real one lacks, and can choose the wrong order."], "structure": {"cell": {"a": 7.072, "b": 7.233, "c": 10.5}, "sites": [["Mg", "2a", 0, 0, 0], ["Mg", "2b", 0, 0.5, 0.2517], ["Mn", "4d", 0, 0.2457, 0.6134], ["V", "4c", 0.2686, 0, 0.3696], ["S", "4c", 0.235, 0, 0.6028], ["S", "4c", 0.2761, 0, 0.1342], ["S", "4d", 0, 0.2199, 0.3777], ["S", "4d", 0, 0.2606, 0.8547]], "relaxed_in": "r²SCAN", "starting_structure": "a calculated one from the Alexandria database"}, "values": {"plasma_frequency_eV": 1.26, "rms_fermi_velocity_1e5_m_per_s": 1.78, "resistivity_times_mean_free_path_1e-16_ohm_m2": 60.0, "lowest_plasma_frequency_eV": 1.08, "highest_plasma_frequency_eV": 1.45, "resistivity_times_mean_free_path_along_best_axis_1e-16_ohm_m2": 47.3, "resistivity_times_mean_free_path_along_worst_axis_1e-16_ohm_m2": 71.3, "spin_polarisation_of_current_percent": 100}, "ground_state": {"method": "r²SCAN", "program": "dft", "energy_above_hull_meV_per_atom": 52, "magnetic_order": "ferromagnetic"}, "notes_on_the_results": {"notes": ["The plasma frequency is 1.45 eV along a, 1.20 along b and 1.08 along c, with a root mean square of 1.26.", "The resistivity times λ is 47.3 × 10⁻¹⁶ Ω m² along a, 67.5 along b and 71.3 along c, with a harmonic mean of 60.0.", "The mean plasma frequency is 1.26 eV for the majority spin and 0.00 eV for the minority spin, which add in squares. In these sums the two spins have 0.36 and 0.00 states per eV and atom. With one relaxation time, the current's spin polarisation is 100%, in favour of the majority spin."]}, "run_times": {"this_property": ["r²SCAN single point with band energies, 5 runs (14 atoms, 7×7×7 k-mesh, spin-polarised): from 33 s (bands at 58 k-points) to 71 s (bands at 320 k-points) on 16 vCPUs (AMD EPYC), summing to 4.2 min.", "BoltzTraP2, band interpolation and Boltzmann transport, 3 runs (14 atoms, 8 bands): from 3 s (58 irreducible k-points) to 3 s (343 irreducible k-points) on 4 vCPUs (Intel Xeon), summing to 9 s.", "Together these used 67 vCPU-minutes."]}}